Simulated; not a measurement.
{"series": "CO2* → CO* + O* on CsCl-type RuSi(110)", "what_changes": "the layer that covers the face", "about": "These values are gathered from the members' own records, and the series may have further members that aren't given here. A pair of members is compared in the methods that have both. The methods disagree on it if two put it in opposite orders, each by more than any stated margin, and it's otherwise too close to tell if one is within that margin. Signs are counted likewise. A percentage is null where the mean size is within the margin. Agreement between methods doesn't show that they're right.", "quantities": [{"quantity": "the top above the free molecule, in eV", "methods_and_checks": ["Plane-wave PAW DFT. rev-vdW-DF2 made the structures and vibrations, from starts that learned potentials proposed, and r²SCAN+rVV10, optB88-vdW and RPBE are single points on those structures. optB88-vdW is close kin to rev-vdW-DF2, so their agreement shows little. RPBE has no dispersion, so it binds large fragments too weakly, to the slab and to each other. A star marks what is adsorbed. Energies are electronic, with no zero-point energy unless they say so. PET-MAD ran with D3 dispersion. A covered cell keeps its whole layer, and no barrier to getting through that is counted. Against 15 barriers of small molecules on Ru, Rh, Ir and NiAl, derived from measurements (three are those of functionals that match molecular beams, one of them RPBE), the mean absolute error was 0.41 eV (46% of the mean size) in rev-vdW-DF2, 0.50 (55%) in r²SCAN+rVV10, 0.35 (39%) in optB88-vdW and 0.16 (18%) in RPBE. On average rev-vdW-DF2 put the 7 from the gas 0.56 eV (77%) too low, the 5 splittings on the surface 0.29 eV (31%) too low and the 3 recombinations 0.28 eV (22%) too high. In rev-vdW-DF2, 29 differences between them of over 0.2 eV (0.87 on average) were 58% off, and 86% had the right sign. So rev-vdW-DF2 missed our pass mark (0.2 eV and 25%, with differences under 50% off and 85% right in sign). RPBE met it. Trends between faces are barely tested. No measured case had a halogen, a precursor or a large ligand, or was on Mo or a silicide. That check is of clean faces. Among spectators only two values were checked, water's binding among O on Ru and CO's barrier to burning among O on Rh (with 0.44 of a layer, against the measured 0.5), and the mean absolute error was 0.18 eV (20% of the mean size) in rev-vdW-DF2, 0.33 (37%) in r²SCAN+rVV10, 0.18 (21%) in optB88-vdW and 0.27 (30%) in RPBE. These are too few for a pass."], "members": [{"member": "none", "rev-vdW-DF2": 0.12, "r²SCAN+rVV10": 0.04, "optB88-vdW": 0.09, "RPBE": 0.89}, {"member": "CO*, 6 in the cell, or 6.2 a nm²", "note": "Its own record lists doubts.", "rev-vdW-DF2": 0.06, "r²SCAN+rVV10": -0.18, "optB88-vdW": 0.04, "RPBE": 1.08}, {"member": "O*, 12 in the cell, or 12.3 a nm²", "note": "Its own record lists doubts. ", "r²SCAN+rVV10": 0.07, "optB88-vdW": 0.66, "RPBE": 1.56}]}]}